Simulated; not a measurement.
{"formula": "MgZn2F6", "space_group": "P4_2/mnm", "property": "lattice thermal conductivity", "of": {"temperature_K": 300}, "method": {"name": "the phonons' Boltzmann equation with three-phonon, four-phonon and isotope scattering, and wave-like tunnelling between branches, on forces from r²SCAN", "program": "The DFT code, phono3py 4.13 and FourPhonon 1.3, with our own scripts for the force constants", "known_error": "In our test of r²SCAN near 300 K on 44 crystals that are bonded in three dimensions, it lay typically 13% above single crystals' measured values and 50% above polycrystals', and one in ten was off by a factor of 2."}, "notes": ["Mg and Zn are ordered here on sites with like surroundings, over which a real sample may mix them at random. The conductivity is the ordered model's. Scattering by disorder is left out, so the disordered alloy's may be several times lower, above all where it mixes unlike masses.", "The conductivity is a mean over directions, for the perfect lattice as it is at 0 K, whether or not that survives to this temperature.", "The force constants were fitted to the forces in 66 randomly displaced supercells, with Born charges found by perturbation theory with r²SCAN.", "The strongest bonds set the cubic forces' share, which says little of a loosely held atom.", "The carriers' medians are weighted by the heat that each mode carries, and that of the free path needn't be the product of the other two. These medians follow whichever modes still carry the heat, so more scattering can raise them.", "Branches are counted from the lowest at each wavevector.", "The phonons' mesh has 405 wavevectors, and a listed mode's share of the heat is that of all its equivalent wavevectors together. The modes nearest Γ also stand for the longer waves that the mesh misses, so their shares, and those of the lowest frequencies, depend on the mesh.", "Tunnelling between branches is in the conductivity, and is left out of the shares of the heat and of the medians.", "An element's sites are numbered in the order in which the structure lists them.", "Wavevectors q are in the reciprocal axes of the conventional cell.", "The remaining notes are on the crystal's structure and ground state.", "The gap of a halide in r²SCAN is typically 25 to 35% too narrow, by our tests."], "structure": {"cell": {"a": 4.677, "c": 9.3}, "sites": [["Mg", "2a", 0, 0, 0], ["Zn", "4e", 0, 0, 0.3336], ["F", "4f", 0.2996, 0.2996, 0], ["F", "8j", 0.3046, 0.3046, 0.3365]], "relaxed_in": "r²SCAN", "starting_structure": "a calculated one from the Alexandria database"}, "values": {"conductivity_W_per_m_K": 7.4, "conductivity_by_axis_W_per_m_K": {"a": 7.0, "b": 7.0, "c": 8.2}, "isotopically_pure_conductivity_W_per_m_K": 7.5, "conductivity_in_100_nm_grains_W_per_m_K": 5.6, "conductivity_by_axis_within_one_100_nm_grain_W_per_m_K": {"a": 5.4, "b": 5.4, "c": 6.1}, "frequency_below_which_heat_is_carried_in_100_nm_grains_cm-1": {"50%": 91, "90%": 217}, "percent_of_heat_by_the_lowest_three_branches_in_100_nm_grains": 53, "lattice_thermal_diffusivity_mm2_per_s": 2.4, "isochoric_heat_capacity_MJ_per_m3_K": 3.1, "heat_carriers": {"median_free_path_nm": 22, "median_speed_km_per_s": 3.0, "median_lifetime_ps": 5.9, "percent_of_heat_capacity_that_carries_half_the_heat": 1.5}, "frequency_below_which_heat_is_carried_cm-1": {"50%": 75, "90%": 199}, "percent_of_heat_by_frequency_cm-1": {"0 to 50": 27, "50 to 100": 39, "100 to 150": 18, "150 to 200": 6, "200 to 250": 5, "250 to 300": 2, "over 300": 3}, "percent_of_heat_by_branch": {"1": 28, "2": 18, "3": 17, "4": 4, "5": 4, "6": 4, "7 to 54": 26}, "modes_that_carry_the_most_heat": [{"branch": 3, "at": "q = (1/9, 0, 1/5)", "equivalent_wavevectors": 8, "frequency_cm-1": 66, "speed_km_per_s": 6.1, "lifetime_ps": 11, "percent_of_heat": 3.9}, {"branch": 1, "at": "q = (1/9, 0, 1/5)", "equivalent_wavevectors": 8, "frequency_cm-1": 32, "speed_km_per_s": 3.0, "lifetime_ps": 42, "percent_of_heat": 3.6}, {"branch": 3, "at": "q = (1/9, 0, 0)", "equivalent_wavevectors": 4, "frequency_cm-1": 44, "speed_km_per_s": 5.4, "lifetime_ps": 19, "percent_of_heat": 3.3}, {"branch": 3, "at": "q = (0, 0, 1/5)", "equivalent_wavevectors": 2, "frequency_cm-1": 48, "speed_km_per_s": 6.7, "lifetime_ps": 29, "percent_of_heat": 3.2}, {"branch": 1, "at": "q = (1/9, 0, 0)", "equivalent_wavevectors": 4, "frequency_cm-1": 25, "speed_km_per_s": 3.1, "lifetime_ps": 44, "percent_of_heat": 2.4}, {"branch": 1, "at": "q = (2/9, 1/9, 1/5)", "equivalent_wavevectors": 16, "frequency_cm-1": 51, "speed_km_per_s": 3.4, "lifetime_ps": 13, "percent_of_heat": 2.0}, {"branch": 2, "at": "q = (1/9, 0, 1/5)", "equivalent_wavevectors": 8, "frequency_cm-1": 41, "speed_km_per_s": 3.9, "lifetime_ps": 14, "percent_of_heat": 2.0}, {"branch": 1, "at": "q = (2/9, 1/9, 0)", "equivalent_wavevectors": 8, "frequency_cm-1": 50, "speed_km_per_s": 4.9, "lifetime_ps": 11, "percent_of_heat": 1.9}], "heat_capacity_weighted_anharmonic_linewidth_percent_of_frequency": 2.6, "cubic_forces_at_classical_thermal_displacements_percent_of_harmonic": 22, "four_phonon_percent_of_heat_carrying_phonons_scattering": 9, "tunnelling_percent_of_conductivity": 9}, "ground_state": {"method": "r²SCAN", "program": "dft", "energy_above_hull_meV_per_atom": 2, "magnetic_order": "none"}, "notes_on_the_results": {"notes": ["The conductivity would be 9% higher without four-phonon scattering, and unchanged in the relaxation-time approximation.", "Our own correction for the longest sound waves, which phono3py's mesh samples poorly, gives 11% of the conductivity.", "The grains' walls are taken to scatter every phonon. The conductivity in grains includes 0.67 W/(m K) of tunnelling, which was calculated again with the walls' scattering added to the modes' widths. The values by axis within one grain include tunnelling.", "Tunnelling isn't calculated again for the mean values without four-phonon scattering and with one isotope of each element, but is held at 0.67 W/(m K).", "By the fitted force constants, the lowest optical mode at Γ is 65 cm⁻¹, moving the atoms mostly perpendicular to c, with 100% of its kinetic energy on F (66% on F2 and 34% on F1); and the lowest mode of the waves that double the cell, at Z, is 55 cm⁻¹, moving the atoms mostly perpendicular to c, with 56% of its kinetic energy on Zn and 36% on F (24% on F2 and 12% on F1). A mode can be low because its atoms are heavy, so these shares needn't show which atom is held most loosely.", "A separate calculation of its harmonic spectrum, by frozen waves, found no imaginary mode at its own wavevectors."]}, "run_times": {"this_property": ["Drawing of randomly displaced supercells: 2 s on 4 vCPUs (AMD EPYC).", "r²SCAN single point, 20 runs: from 13 s to 20 s (both of those: 54 atoms, 2×2×2 k-mesh) on 4 vCPUs (AMD EPYC), summing to 5.2 min.", "r²SCAN single point, 50 runs: from 7 s (72 atoms, 6 k-points) to 18 s (90 atoms, 2×2×2 k-mesh) on 16 vCPUs (AMD EPYC), summing to 9.7 min.", "r²SCAN DFPT permittivity and Born charges with their ground state (18 atoms, 75 k-points, further k-points of its own for the field's response): 9 s on 16 vCPUs (AMD EPYC).", "phono3py and FourPhonon, phonon Boltzmann transport with three-phonon scattering and randomly sampled four-phonon processes, after a fit of force constants to given forces (18 atoms, 405 three-phonon q-points): 2.4 min on 16 vCPUs (Intel Xeon).", "Together these used 3.6 vCPU-hours."]}}